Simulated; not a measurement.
{"formula": "CeSi2", "space_group": "I4_1/amd", "property": "plasma frequency and Fermi velocity", "method": {"name": "r²SCAN", "program": "The DFT code and BoltzTraP2 26.3.1", "known_error": "In our tests on 28 metals, its plasma frequencies missed the measured ones by 13% in the median and were mostly too high, most of all in the magnets Fe and FeSn, at 1.7 and 2.6 times the measured."}, "notes": ["BoltzTraP2 interpolated the bands from 387 irreducible k-points. The sums over the Fermi surface are at 300 K, without spin–orbit coupling. The plasma frequency is Drude's, unscreened. All electrons are taken to have one mean free path λ, which isn't calculated. Correlations that make electrons heavier are left out.", "These are the figures of the magnetic order that is given, and can change much with that order.", "Where Ce's 4f states lie at the Fermi level, their correlation can make the real velocity and plasma frequency far lower.", "The remaining notes are on the crystal's structure and ground state.", "r²SCAN leaves the 4f electron of trivalent Ce at the Fermi level, which can make an insulator a metal. A partly filled 4f shell has several states in r²SCAN, and a calculation can end in one that is up to 0.1 eV per atom above the lowest.", "r²SCAN can give a metal moments that are too large, or that the real one lacks, and can choose the wrong order."], "caution": "The crystal's structure or ground state is in some doubt; see the notes after the results.", "values": {"plasma_frequency_eV": 4.4, "rms_fermi_velocity_1e5_m_per_s": 4.71, "resistivity_times_mean_free_path_1e-16_ohm_m2": 13.2, "lowest_plasma_frequency_eV": 4.31, "highest_plasma_frequency_eV": 4.57, "resistivity_times_mean_free_path_along_best_axis_1e-16_ohm_m2": 12.4, "resistivity_times_mean_free_path_along_worst_axis_1e-16_ohm_m2": 13.7, "spin_polarisation_of_current_percent": -35}, "structure": {"origin_choice": 2, "cell": {"a": 4.159, "c": 14.102}, "sites": [["Ce", "4a", 0, 0.75, 0.125], ["Si", "8e", 0, 0.25, 0.2913]], "relaxed_in": "r²SCAN", "starting_structure": "a calculated one from the Materials Project"}, "ground_state": {"method": "r²SCAN", "program": "dft", "energy_above_hull_meV_per_atom": 0, "magnetic_order": "ferromagnetic", "kind_of_order_is_decided_in_this_method": false}, "notes_on_the_results": {"notes": ["The plasma frequency is 4.31 eV in the ab plane and 4.57 along c, with a root mean square of 4.40.", "The resistivity times λ is 13.7 × 10⁻¹⁶ Ω m² in the ab plane and 12.4 along c, with a harmonic mean of 13.2.", "The mean plasma frequency is 2.51 eV for the majority spin and 3.61 eV for the minority spin, which add in squares. In these sums the two spins have 0.37 and 0.30 states per eV and atom, with root-mean-square velocities of 3.62 and 5.78 × 10⁵ m/s. With one relaxation time, the current's spin polarisation is 35%, in favour of the minority spin.", "The remaining notes are on the crystal's structure and ground state.", "The magnetic order is undecided, since the lowest states are too close to rank with confidence."]}, "run_times": {"this_property": ["r²SCAN single point with band energies, 5 runs (6 atoms, 800 k-points, spin-polarised): from 22 s (bands at 320 k-points) to 34 s (bands at 387 k-points) on 16 vCPUs (AMD EPYC), summing to 2.4 min.", "BoltzTraP2, band interpolation and Boltzmann transport, 3 runs (6 atoms, 11 bands): from 7 s (65 irreducible k-points) to 12 s (387 irreducible k-points) on 4 vCPUs (AMD EPYC), summing to 29 s.", "Together these used 40 vCPU-minutes."]}}